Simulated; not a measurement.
{"material": "CaSn₃ on InP(001)", "family": "metallic compounds on III–V and II–VI semiconductors", "design": {"semiconductor": "InP", "face": "(001)", "contact": "CaSn3"}, "name": "CaSn₃ on InP(001)", "semiconductor": "InP", "semiconductor_face": "(001)", "contact": "CaSn3", "contact_structure": "relaxed from COD 5910066", "contact_space_group": "Pm-3m", "spin": "none, so any magnetic order is left out", "terminating_element": null, "segregated_element": null, "method": "Periodic cells of alternating semiconductor and contact, each with two interfaces and its own orientation of the contact, which takes the strain. The learned potential PET-MAD chose each cell's endings and arrangement. Our DFT code then relaxed all but the semiconductor's middle in r²SCAN (PAW, 480 eV). A barrier joins r²SCAN's Fermi level to the bulk's HSE06 band edges through the electrostatic potential in that middle, with spin–orbit coupling in the valence edge. It and the interface energy are means of the cell's two interfaces. The interface energy is against the bulk semiconductor and the strained contact, whose strain energy is the learned potential's, at the chemical potentials given, which are in the middle of any range that is left free, and against the pure element for any added atoms. That with no reservoir has each cell at the potentials that favour it least, of those that the two crystals allow. A relaxation has settled once its forces are under 0.12 eV/Å and the next step promises under 0.03 eV, or once they are under 0.35 eV/Å and two steps have gained under 0.03 eV.", "check_against_measurements": {"summary": "This method failed its comparison with measurements on such contacts. Against 47 published barriers of cleanly laid contacts on III–V crystals, nearly all pure metals and two on an antimony-covered face, it was 0.30 eV off (root mean square), and 0.19 eV too low on average. The difference between two contacts on one crystal was 0.22 eV off, which is worse than the 0.17 eV of predicting none, though the difference between two semiconductors under one metal did beat that. These compounds, the ordered alloys and interface energies are unchecked. So these values are this method's, and aren't known to be a real contact's.", "properties": {}}, "notes": ["every interface is clean and at 0 K; the search lets the outer 3 to 4 Å of each crystal mix, which for a reactive metal can take up most or all of the contact, as that may be only 11 Å thick", "the search is short and can miss the lowest arrangement, and the barriers have no image lowering or band bending", "the k-mesh is shifted to leave out the zone's centre, so states at a band's very edge aren't sampled; a negative barrier means that the Fermi level lies in the band, and its size is rough", "VASP supplied the band edges' small steps from the k-mesh to the true extrema, and the spin–orbit shift"], "caution": "Some of these results are doubtful; see the notes after them.", "electron_barrier_eV": 0.15, "hole_barrier_eV": 1.19, "hse06_band_gap_eV": 1.34, "interface_energy_J_per_m2": -0.01, "interface_energy_with_no_reservoir_J_per_m2": 0.65, "values_are": "means over the cells", "cells_without_a_result": 0, "barrier_standard_error_eV": 0.14, "barrier_standard_error_is": "from the 0.14 eV by which such a contact's cells usually scatter", "chemical_potentials_against_the_elements_eV": {"In": -0.38, "P": -0.38, "Ca": -0.9, "Sn": -0.3}, "cells": [{"contact_face": "(100)", "contact_strains_percent": [-1.5, -1.5], "area_angstrom2": 87.1, "formula": "Ca18In40P44Sn35", "electron_barrier_eV": 0.15, "hole_barrier_eV": 1.19, "interface_energy_J_per_m2": -0.01, "rough_electron_barriers_at_the_semiconductors_upper_and_lower_faces_from_the_field_in_its_middle_eV": [0.06, 0.24], "k_mesh": [4, 4, 1], "largest_force_eV_per_angstrom": 0.029, "relaxation_settled": true, "thickest_mixed_layer_angstrom": 1.9, "contact_atoms": 53, "contact_atoms_over_3.6_angstrom_from_the_semiconductors": 40, "structure_from_the_learned_potential": {"lattice_angstrom": [[4.174, 8.349, 0.0], [-8.349, 4.174, 0.0], [2.484, 2.414, 41.83]], "species": ["Sn", "Sn", "Sn", "Sn", "Sn", "Sn", "Sn", "Sn", "Ca", "Ca", "Ca", "Ca", "Ca", "P", "P", "P", "P", "P", "In", "In", "In", "In", "In", "P", "P", "P", "P", "P", "In", "In", "In", "In", "In", "P", "P", "P", "P", "P", "In", "In", "In", "In", "In", "P", "P", "P", "P", "P", "In", "In", "In", "In", "In", "P", "P", "P", "P", "P", "In", "In", "In", "In", "In", "P", "P", "P", "P", "P", "In", "In", "In", "In", "In", "P", "P", "P", "P", "P", "In", "In", "In", "In", "In", "P", "P", "P", "P", "P", "In", "In", "In", "In", "In", "Ca", "P", "P", "P", "P", "Sn", "Ca", "Sn", "Ca", "Sn", "Ca", "Ca", "Sn", "Sn", "Sn", "Sn", "Sn", "Sn", "Sn", "Sn", "Ca", "Ca", "Ca", "Ca", "Sn", "Sn", "Sn", "Sn", "Sn", "Sn", "Sn", "Sn", "Sn", "Sn", "Sn", "Sn", "Ca", "Ca", "Ca", "Ca", "Sn", "Sn", "Sn", "Sn"], "cartesian_positions_angstrom": [[-0.793, 8.38, -15.87], [-2.022, 11.499, -15.894], [-3.102, 4.276, -15.9], [-1.966, 1.244, -15.873], [-4.131, 7.384, -15.763], [3.257, 6.282, -15.723], [0.151, 5.321, -15.746], [1.204, 2.168, -15.753], [-1.994, 4.124, -12.877], [-6.248, 8.338, -12.99], [-6.206, 4.224, -12.856], [2.007, 8.3, -12.913], [-2.17, 8.39, -12.918], [0.005, 2.074, -12.021], [0.002, 10.433, -12.015], [-4.174, 10.444, -12.029], [-0.006, 6.252, -12.023], [-4.164, 6.27, -12.013], [-2.088, 2.067, -10.328], [-2.086, 6.266, -10.331], [-2.083, 10.434, -10.329], [-6.263, 6.289, -10.33], [2.09, 6.24, -10.343], [-2.088, 8.349, -8.862], [2.09, 8.33, -8.87], [-2.088, 4.169, -8.873], [-6.259, 8.354, -8.852], [-6.261, 4.182, -8.877], [0.004, 8.347, -7.383], [-4.177, 4.172, -7.389], [-4.172, 8.349, -7.373], [0.002, 0.0, -7.388], [-0.007, 4.175, -7.381], [-4.173, 2.085, -5.912], [-4.173, 6.256, -5.909], [-4.172, 10.439, -5.908], [0.0, 2.085, -5.91], [-0.0, 6.26, -5.908], [2.087, 6.262, -4.428], [-2.087, 2.087, -4.428], [-2.087, 6.262, -4.428], [-2.087, 10.436, -4.428], [-6.262, 6.262, -4.428], [2.087, 8.349, -2.952], [-2.087, 4.174, -2.952], [-2.087, 8.349, -2.952], [-6.262, 4.174, -2.952], [2.087, 4.174, -2.952], [-4.174, 8.349, -1.476], [0.0, 0.0, -1.476], [0.0, 4.174, -1.476], [0.0, 8.349, -1.476], [-4.174, 4.174, -1.476], [-4.174, 10.436, 0.0], [0.0, 2.087, 0.0], [0.0, 6.262, 0.0], [-4.174, 2.087, 0.0], [-4.174, 6.262, 0.0], [-2.087, 6.262, 1.476], [-2.087, 10.436, 1.476], [-6.262, 6.262, 1.476], [2.087, 6.262, 1.476], [-2.087, 2.087, 1.476], [-2.087, 8.349, 2.952], [-6.262, 4.174, 2.952], [2.087, 4.174, 2.952], [2.087, 8.349, 2.952], [-2.087, 4.174, 2.952], [0.0, 4.174, 4.428], [0.0, 8.349, 4.428], [-4.174, 4.174, 4.428], [-4.174, 8.349, 4.428], [0.0, 0.0, 4.428], [0.003, 6.256, 5.928], [-4.24, 2.087, 5.937], [-4.167, 6.256, 5.899], [-4.153, 10.44, 5.896], [0.02, 2.088, 5.92], [-6.226, 6.233, 7.389], [2.119, 6.279, 7.334], [-2.11, 2.131, 7.324], [-2.097, 6.226, 7.385], [-2.151, 10.493, 7.464], [-2.144, 8.32, 8.846], [-2.118, 4.143, 8.871], [2.216, 8.414, 8.849], [-6.289, 4.23, 9.011], [-6.217, 8.332, 8.914], [0.002, 8.3, 10.185], [-4.109, 7.824, 10.424], [-4.155, 3.924, 10.438], [-0.057, 3.921, 10.402], [0.129, 0.89, 10.55], [2.584, 6.38, 10.711], [-0.003, 6.188, 11.719], [0.066, 10.156, 11.906], [-3.847, 5.909, 12.105], [-4.302, 9.223, 12.659], [-3.748, 11.724, 13.192], [-1.523, 1.793, 13.155], [-5.635, 6.845, 13.874], [-1.739, 8.11, 13.184], [-1.661, 4.796, 14.117], [-4.754, 3.602, 13.927], [1.549, 5.611, 14.038], [2.71, 7.999, 15.806], [-4.53, 8.835, 16.233], [-3.684, 5.881, 16.15], [-1.688, 9.803, 16.183], [-0.622, 6.906, 16.154], [-6.907, 4.773, 16.108], [0.258, 3.543, 16.314], [-2.611, 2.437, 16.218], [-0.542, 1.372, 18.657], [-4.697, 3.656, 18.468], [1.588, 5.792, 18.399], [-2.603, 7.662, 18.705], [-1.519, 4.575, 18.841], [-5.8, 6.762, 18.807], [0.467, 8.861, 18.845], [-3.606, 10.827, 18.799], [0.511, 3.607, 21.002], [-3.786, 5.645, 21.058], [2.526, 7.704, 21.066], [-1.597, 9.879, 21.012], [-2.651, 2.535, 21.013], [-6.752, 4.584, 21.064], [-0.463, 6.657, 21.038], [-4.74, 8.812, 21.037], [-0.515, 1.454, 23.36], [-4.707, 3.506, 23.435], [1.589, 5.606, 23.442], [-2.596, 7.746, 23.349], [-1.587, 4.59, 23.837], [-5.738, 6.657, 23.863], [0.537, 8.743, 23.886], [-3.669, 10.859, 23.922]]}, "structure_relaxed_in_r2scan": {"lattice_angstrom": [[4.174, 8.349, 0.0], [-8.349, 4.174, 0.0], [2.486, 2.46, 41.781]], "species": ["Sn", "Sn", "Sn", "Sn", "Sn", "Sn", "Sn", "Sn", "Ca", "Ca", "Ca", "Ca", "Ca", "P", "P", "P", "P", "P", "In", "In", "In", "In", "In", "P", "P", "P", "P", "P", "In", "In", "In", "In", "In", "P", "P", "P", "P", "P", "In", "In", "In", "In", "In", "P", "P", "P", "P", "P", "In", "In", "In", "In", "In", "P", "P", "P", "P", "P", "In", "In", "In", "In", "In", "P", "P", "P", "P", "P", "In", "In", "In", "In", "In", "P", "P", "P", "P", "P", "In", "In", "In", "In", "In", "P", "P", "P", "P", "P", "In", "In", "In", "In", "In", "Ca", "P", "P", "P", "P", "Sn", "Ca", "Sn", "Ca", "Sn", "Ca", "Ca", "Sn", "Sn", "Sn", "Sn", "Sn", "Sn", "Sn", "Sn", "Ca", "Ca", "Ca", "Ca", "Sn", "Sn", "Sn", "Sn", "Sn", "Sn", "Sn", "Sn", "Sn", "Sn", "Sn", "Sn", "Ca", "Ca", "Ca", "Ca", "Sn", "Sn", "Sn", "Sn"], "cartesian_positions_angstrom": [[-0.826, 8.357, -15.875], [-2.029, 11.477, -15.91], [-3.169, 4.312, -15.881], [-1.922, 1.246, -15.883], [-4.112, 7.36, -15.756], [3.212, 6.28, -15.713], [0.187, 5.286, -15.747], [1.176, 2.169, -15.744], [-1.959, 4.122, -12.901], [-6.247, 8.353, -13.014], [-6.18, 4.229, -12.877], [1.968, 8.288, -12.935], [-2.197, 8.396, -12.914], [0.006, 2.069, -11.995], [-0.0, 10.434, -11.996], [-4.174, 10.453, -11.995], [-0.012, 6.25, -11.98], [-4.17, 6.275, -11.982], [-2.088, 2.065, -10.334], [-2.09, 6.264, -10.325], [-2.082, 10.444, -10.326], [-6.267, 6.297, -10.33], [2.094, 6.241, -10.336], [-2.087, 8.353, -8.855], [2.087, 8.333, -8.861], [-2.09, 4.165, -8.866], [-6.262, 8.356, -8.836], [-6.26, 4.19, -8.867], [0.003, 8.348, -7.385], [-4.175, 4.175, -7.39], [-4.168, 8.35, -7.376], [0.003, 0.001, -7.392], [-0.011, 4.175, -7.381], [-4.174, 2.088, -5.907], [-4.174, 6.259, -5.904], [-4.173, 10.441, -5.903], [-0.001, 2.086, -5.905], [-0.001, 6.262, -5.903], [2.087, 6.262, -4.428], [-2.087, 2.087, -4.428], [-2.087, 6.262, -4.428], [-2.087, 10.436, -4.428], [-6.262, 6.262, -4.428], [2.087, 8.349, -2.952], [-2.087, 4.174, -2.952], [-2.087, 8.349, -2.952], [-6.262, 4.174, -2.952], [2.087, 4.174, -2.952], [-4.174, 8.349, -1.476], [0.0, 0.0, -1.476], [0.0, 4.174, -1.476], [0.0, 8.349, -1.476], [-4.174, 4.174, -1.476], [-4.174, 10.436, 0.0], [0.0, 2.087, 0.0], [0.0, 6.262, 0.0], [-4.174, 2.087, 0.0], [-4.174, 6.262, 0.0], [-2.087, 6.262, 1.476], [-2.087, 10.436, 1.476], [-6.262, 6.262, 1.476], [2.087, 6.262, 1.476], [-2.087, 2.087, 1.476], [-2.087, 8.349, 2.952], [-6.262, 4.174, 2.952], [2.087, 4.174, 2.952], [2.087, 8.349, 2.952], [-2.087, 4.174, 2.952], [0.0, 4.174, 4.428], [0.0, 8.349, 4.428], [-4.174, 4.174, 4.428], [-4.174, 8.349, 4.428], [0.0, 0.0, 4.428], [-0.005, 6.256, 5.918], [-4.245, 2.09, 5.932], [-4.164, 6.26, 5.896], [-4.151, 10.439, 5.884], [0.023, 2.089, 5.916], [-6.22, 6.216, 7.403], [2.118, 6.262, 7.321], [-2.113, 2.145, 7.325], [-2.095, 6.229, 7.4], [-2.157, 10.5, 7.474], [-2.148, 8.328, 8.848], [-2.135, 4.153, 8.878], [2.21, 8.408, 8.81], [-6.294, 4.222, 9.025], [-6.223, 8.328, 8.902], [0.01, 8.308, 10.175], [-4.114, 7.821, 10.429], [-4.16, 3.921, 10.475], [-0.062, 3.923, 10.408], [0.085, 0.899, 10.538], [2.568, 6.384, 10.654], [0.005, 6.2, 11.696], [0.202, 10.138, 11.915], [-3.864, 5.923, 12.136], [-4.262, 9.297, 12.586], [-3.663, 11.722, 13.126], [-1.383, 1.839, 13.241], [-5.692, 6.78, 13.938], [-1.734, 8.127, 13.154], [-1.673, 4.836, 14.19], [-4.703, 3.58, 13.906], [1.569, 5.582, 13.982], [2.726, 7.943, 15.802], [-4.599, 8.641, 16.23], [-3.656, 5.756, 16.256], [-1.756, 9.792, 16.202], [-0.58, 6.924, 16.154], [-6.892, 4.756, 16.08], [0.241, 3.553, 16.31], [-2.643, 2.351, 16.238], [-0.515, 1.376, 18.626], [-4.742, 3.586, 18.521], [1.6, 5.77, 18.453], [-2.585, 7.731, 18.69], [-1.541, 4.574, 18.777], [-5.774, 6.77, 18.789], [0.478, 8.868, 18.774], [-3.61, 10.834, 18.907], [0.525, 3.577, 21.044], [-3.738, 5.682, 21.036], [2.53, 7.788, 21.078], [-1.534, 9.833, 21.048], [-2.587, 2.563, 21.03], [-6.803, 4.599, 21.079], [-0.537, 6.618, 21.028], [-4.732, 8.78, 21.078], [-0.501, 1.492, 23.42], [-4.695, 3.551, 23.416], [1.572, 5.692, 23.43], [-2.598, 7.764, 23.377], [-1.56, 4.614, 23.71], [-5.723, 6.706, 23.711], [0.543, 8.795, 23.769], [-3.659, 10.898, 23.791]]}}], "notes_on_the_results": {"notes": ["in cell 1 the two interfaces together are rich in the semiconductor's anions, as the search could choose among a face's endings and add atoms; a real contact with fewer to draw on could have another barrier", "at electron barriers under 0.09 eV the Fermi level is inside r²SCAN's own conduction band, whose electrons may hold the barrier up", "in its cell the two crystals have mixed, so the interface isn't abrupt: the barrier there is that of the mixed layer found, and not of the contact's own crystal and face, and the interface energy includes the heat of that reaction, as far as this thin cell and short search let it go", "the search could add or remove atoms at the chemical potentials given, as if from a reservoir, and the interface energy includes what that gained; had the two crystals been their only source, with pure elements left over, the same cells would give 0.65 J/m², or less if those elements reacted in turn"]}, "run_times": ["structure search with the learned potential PET-MAD (137 atoms): 728 s on 16 vCPUs (AMD EPYC).", "r²SCAN relaxation in our DFT code (137 atoms): 325 s on 16 vCPUs (AMD EPYC).", "r²SCAN single point in our DFT code (137 atoms): 255 s on 60 vCPUs (AMD EPYC)."]}